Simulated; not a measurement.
{"formula": "CdTe", "space_group": "P6_3mc", "property": "surface energy and band edges", "of": {"face": "(1 0 -1 0)", "termination": "CdTe, with CdTe at 1.33 Å beneath it as cut"}, "method": {"name": "r²SCAN+rVV10 on a slab, with HSE06 for the band edges that are marked so", "program": "dft", "known_error": "In our tests on ten faces, ionisation energies were on average 0.4 eV off in HSE06 and 0.8 in r²SCAN, and up to 1.1 and 1.7 too low (MgO), and seven faces' affinities 0.3 and 0.4 eV off on average, and up to 0.9 and 1.2; the surface energy is untested."}, "notes": ["The cut breaks 5.8 Cd–Te (2.82 Å) bonds per nm², for the two new faces together.", "The slab is bare and stoichiometric. A learned potential (PET-OMat) chose its cut and starting positions, from which r²SCAN+rVV10 relaxed it, with its middle held. A reconstruction may have been missed.", "The remaining notes are on the crystal's structure and ground state.", "The gap in r²SCAN+rVV10 is typically 20 to 30% too narrow, by our tests.", "With spin–orbit coupling a gap in r²SCAN+rVV10 is usually too narrow, so it needn't be nearer the real one than the gap without."], "structure": {"cell": {"a": 4.605, "c": 7.55}, "sites": [["Cd", "2b", "1/3", "2/3", 0], ["Te", "2b", "1/3", "2/3", 0.3742]], "relaxed_in": "r²SCAN+rVV10", "starting_structure": "a calculated one from the Materials Project", "slab": {"atoms": 24, "thickness_A": 23.9, "surface_cell": {"a": 4.6, "b": 7.55, "gamma": 90.0}}}, "values": {"surface_energy_J_per_m2": 0.33, "ionisation_energy_eV": 5.54, "electron_affinity_eV": 4.32, "ionisation_energy_hse06_eV": 5.77, "electron_affinity_hse06_eV": 4.16, "gap_at_face_eV": 1.23, "tensile_surface_stress_averaged_over_directions_N_per_m": 0.2, "outer_atoms_move_out_from_slab_middle_A": {"Cd": -0.71, "Te": 0.25}}, "measured": ["Measured on CdTe (cubic, F-43m): electron affinity 4.4 eV.", "Measured on CdTe (zinc blende, F-43m): electron affinity 4.28 eV (300 K).", "Measured on CdTe (F-43m): ionisation energy 5.8 eV.", "Measured on CdTe (phase not stated): ionisation energy 5.78 eV (p-type, quoted as hole affinity)."], "ground_state": {"method": "r²SCAN+rVV10", "program": "dft", "energy_above_hull_meV_per_atom": 0, "magnetic_order": "none"}, "notes_on_the_results": {"notes": ["The values leave out spin–orbit coupling, which takes the crystal's gap from 1.23 to 0.97 eV, and can move both band edges."]}, "run_times": {"this_property": ["The learned potential PET-OMat, first guess at the structure, which DFT may not use (4 atoms): 15 s on 4 vCPUs (Intel Xeon).", "The learned potential PET-OMat, screening and relaxations of candidate slabs, 3 runs (at most 128 atoms): from 25 s (1 face) to 1.8 min (12 faces) on 16 vCPUs (AMD EPYC), summing to 3.0 min.", "r²SCAN+rVV10 relaxation in a fixed cell, 4 runs (cell with vacuum): from 26 s (28 atoms, 9 k-points, 4 steps) to 98 s (44 atoms, 6 k-points, 5 steps) on 16 vCPUs (AMD EPYC), summing to 3.6 min.", "r²SCAN+rVV10 relaxation in a fixed cell (16 atoms, 12 k-points, cell with vacuum, 5 steps): 60 s on 4 vCPUs (Intel Xeon 6975P-C).", "r²SCAN+rVV10 relaxation in a fixed cell (28 atoms, 6 k-points, cell with vacuum, 5 steps): 4 s on one H100 GPU.", "r²SCAN+rVV10 single point, 9 runs: from 6 s (4 atoms, 99 k-points) to 66 s (24 atoms, 15 k-points, cell with vacuum) on 4 vCPUs, summing to 4.3 min.", "r²SCAN+rVV10 single point, 2 runs (cell with vacuum): 42 s (44 atoms, 6 k-points) and 48 s (40 atoms, 9 k-points) on 16 vCPUs (AMD EPYC).", "r²SCAN+rVV10 single point (28 atoms, 6 k-points, cell with vacuum): 3 s on one H100 GPU.", "r²SCAN+rVV10 single point with band energies, 3 runs (cell with vacuum): from 56 s (24 atoms, 15 k-points, bands at 22 k-points) to 93 s (44 atoms, 6 k-points, bands at 14 k-points) on 16 vCPUs (AMD EPYC), summing to 3.7 min.", "r²SCAN+rVV10 single point with band energies, 2 runs (4 atoms, bands at 1 k-point): 5 s (75 k-points) and 6 s (144 k-points) on 4 vCPUs (AMD EPYC).", "HSE06 single point (4 atoms, 144 k-points): 20 s on 16 vCPUs (Intel Xeon).", "HSE06 single point, 3 runs (cell with vacuum): from 2.4 min (16 atoms, 6 k-points) to 9.4 min (28 atoms, 4 k-points) on 16 vCPUs (AMD EPYC), summing to 18 min.", "Together these used 8.5 vCPU-hours and 8 s of an H100.", "These runs were for 3 cuts of its faces together."]}}